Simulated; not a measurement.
{"formula": "ZrSnS3", "space_group": "Pnma", "property": "the electronic and static permittivities, Born charges and optical vibrations at Γ", "method": {"name": "the dielectric response, starting from the crystal as relaxed in PBE0", "program": "our DFT code", "run_in": "PBE0", "by_quantity": ["birefringence: PBE0, of the electrons alone, at long wavelengths; in size", "refractive index: PBE0, of the electrons alone, at long wavelengths"], "in_general": "Perturbation theory gives the electronic permittivity and, except in most magnets, the Born charges. Where it can't take the ground state's functional, another stands in. Harmonic vibrations give the ions' part. Against measurements, r²SCAN's electronic permittivity was typically 5% off (HSE06's 2%), at worst 31% high or 66% low, and the top frequency 3%. Across 120 crystals, r²SCAN's static permittivity was typically 4% off below 20, and 21% above. Our DFT code gives the electrons' response and force constants. A repeat uses VASP. Our own scripts take slopes where runs give only forces or Berry phases, impose symmetry and sum rules, find the modes, and apply Gonze and Lee's formulas.", "caveats": ["Our DFT code calculated the response to a field and the vibrations at Γ by perturbation theory in PBE0, for the relaxed crystal. The force constants come from a coarser k-mesh than usual, and are corrected by the change that r²SCAN shows between the two. The field's k-mesh was a little too coarse. So the response is corrected by two thirds of the change that r²SCAN shows from that mesh to a converged one, since HSE06's electronic permittivity changed by about that share in our tests.", "Those differ slightly, which adds to the error of any difference between the runs, and can by itself fail a check."]}, "values": {"electronic_permittivity": 6.92, "static_permittivity": 19.4, "refractive_index": 2.631, "birefringence": 0.359, "lowest_optical_vibration_at_Γ_in_cm⁻¹": 25, "highest_vibration_at_Γ_without_the_longitudinal_shift_in_cm⁻¹": 342, "highest_vibration_at_Γ_with_the_longitudinal_shift_in_cm⁻¹": 344}, "structure": {"cell": {"a": 9.491, "b": 3.729, "c": 14.284}, "sites": [["Zr", "4c", 0.156, 0.25, 0.0499], ["Sn", "4c", 0.0587, 0.25, 0.6665], ["S", "4c", 0.0145, 0.25, 0.8957], ["S", "4c", 0.1781, 0.25, 0.4966], ["S", "4c", 0.2642, 0.25, 0.2121]], "relaxed_in": "PBE0", "starting_structure": "a measured one from the Crystallography Open Database"}, "notes_on_the_results": {"notes": ["Our DFT code calculated the response to a field and the vibrations at Γ by perturbation theory in PBE0, for the relaxed crystal. The force constants come from a coarser k-mesh than usual, and are corrected by the change that r²SCAN shows between the two. The field's k-mesh was a little too coarse. So the response is corrected by two thirds of the change that r²SCAN shows from that mesh to a converged one, since HSE06's electronic permittivity changed by about that share in our tests. Uncorrected, its mean is 6.80.", "Electronic permittivity ε∞, with the ions held: 6.71 along a, 7.98 along b and 6.08 along c, with a mean of 6.92. Well below the gap and above the vibrations, the mean gives a refractive index of 2.631, and the birefringence is 0.359.", "Born charges in e, as means over directions: Zr +4.75 (principal values +2.20, +5.34 and +6.72), Sn +2.55 (principal values +1.93, +2.83 and +2.88), S1 −2.71 (principal values −3.29, −2.93 and −1.91), S2 −2.46 (principal values −3.63, −2.27 and −1.49), S3 −2.12 (principal values −2.68, −2.45 and −1.24).", "Static permittivity, with the ions free and the cell held: 13.5 along a, 30.1 along b and 14.6 along c, with a mean of 19.4. Of the 12.5 that the ions add to the mean, 6.47 comes from the vibration at 166 cm⁻¹ (kinetic energy 69% S and 26% Zr), 1.34 from that at 46 cm⁻¹ (47% Sn, 27% Zr and 25% S) and 1.26 from that at 254 cm⁻¹ (72% S and 18% Zr). The lowest vibration that adds 0.1 or more is at 26 cm⁻¹ (39% Sn, 32% Zr and 29% S), and adds 0.41. The polar vibrations' mean frequency, weighted by what each adds and taken over inverse squares, is 78 cm⁻¹.", "Optical vibrations at Γ, without the longitudinal shift, run from 25 to 342 cm⁻¹, and number 57. The lowest one's kinetic energy is 40% Sn, 31% Zr and 30% S, and the highest one's 64% S and 33% Zr. With the field that a long polar wave brings, the highest frequency in any direction is 344 cm⁻¹."]}, "run_times": {"this_calculation": ["Our DFT code, PBE0 DFPT Γ-point phonons with their ground state (20 atoms, 10 k-points): 25 min on 32 vCPUs (AMD EPYC).", "Our DFT code, r²SCAN DFPT Γ-point phonons with their ground state, 2 runs (20 atoms): 24 s (10 k-points) and 61 s (60 k-points) on 16 vCPUs (AMD EPYC).", "Our DFT code, PBE0 single point (20 atoms, 20 k-points): 41 s on 16 vCPUs (AMD EPYC).", "Our DFT code, PBE0 DFPT permittivity and Born charges with their ground state (20 atoms, 20 k-points): 11 min on 32 vCPUs (AMD EPYC).", "Our DFT code, r²SCAN DFPT permittivity and Born charges with their ground state (20 atoms, 20 k-points): 3.9 min on 16 vCPUs (AMD EPYC).", "Our DFT code, r²SCAN DFPT permittivity and Born charges with their ground state (20 atoms, 60 k-points, further k-points of its own for the field's response): 43 s on 16 vCPUs (AMD EPYC).", "Together these used 21 vCPU-hours."]}}